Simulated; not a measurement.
{"formula": "MnAl", "space_group": "Pnma", "property": "optical response and colour of a metal", "method": {"name": "r²SCAN", "program": "dft", "known_error": "In our tests on 21 metals, its reflectance near 633 nm missed the measured one by 4 percentage points in the median, but by 19 to 28 in copper, TiN and AuAl₂, and in an earlier test by 38 in VN."}, "notes": ["The spectrum is that of independent particles, without local fields or spin–orbit coupling. The free electrons' damping isn't calculated, but taken as 0.1 eV. The transitions between bands are smeared by 0.1 eV, and their lifetimes, which would smooth peaks and dips, are left out.", "A reflectance is a flat surface's at normal incidence, and the colour is that of its mirror reflection in daylight. They and ε are means over polarisations. The film is free-standing and has that mean ε, and the sunlight is AM1.5G. The sphere is far smaller than the wavelength, and a value for a range is a mean over photon energy.", "These are the figures of the magnetic order that is given, and can change much with that order. The plasma energy and colour can be far off if the moments are false.", "The lowest plasmon is taken as the first energy at which ε₁ rises through zero with an ε₂ under 2, or under 5 if that zero is sharp. The strongest peak of energy loss can lie far higher. Over 8 eV ε₁ often grazes zero, so the plasmon can be many eV wide, and another zero could have counted. Its energy hasn't been tested against measurement.", "The remaining notes are on the crystal's structure and ground state.", "r²SCAN can give a metal moments that are too large, or that the real one lacks, and can choose the wrong order.", "r²SCAN's large moments on Mn made several metals' volumes over 5% too large in our tests."], "caution": "The crystal's structure or ground state is in some doubt; see the notes after the results.", "structure": {"cell": {"a": 4.898, "b": 4.354, "c": 5.239}, "sites": [["Mn", "4c", 0.1112, 0.25, 0.1276], ["Al", "4c", 0.0973, 0.25, 0.6259]], "relaxed_in": "r²SCAN", "starting_structure": "a calculated one from the Alexandria database"}, "values": {"unscreened_plasma_energy_of_free_electrons_eV": 4.76, "least_unscreened_plasma_energy_over_polarisations_eV": 3.94, "polarisation_of_plasmon_and_onset": "along b", "lowest_plasmon_eV": 17.46, "interband_onset_eV": null, "reflectance_percent": {"450 nm": 49, "550 nm": 48, "633 nm": 51, "650 nm": 52}, "permittivity_at_633_nm": {"ε1": -0.36, "ε2": 17}, "interband_ε2": {"0.5 eV": 23, "0.75 eV": 32, "1 eV": 28, "1.25 eV": 23, "1.5 eV": 22, "2 eV": 17, "3 eV": 15, "5 eV": 8.0}, "plasmonic_quality_−ε1/ε2_at_633_nm": 0.02, "colour_CIELAB": {"L*": 75, "a*": 3, "b*": 0, "C*": 3}, "sunlight_absorbed_by_an_opaque_piece_percent": 44, "daylight_through_a_10_nm_film_percent": 28, "width_of_hyperbolic_range_eV": 0.0, "absorption_of_a_small_sphere_in_water_um2_per_um3": {"400 to 700 nm": 16, "700 to 1350 nm": 5.9}, "mean_interband_ε2_from_800_to_2500_nm": 26}, "ground_state": {"method": "r²SCAN", "program": "dft", "energy_above_hull_meV_per_atom": 44, "magnetic_order": "ferromagnetic"}, "notes_on_the_results": {"notes": ["The free electrons' plasma energy is 4.76 eV (3.9 along a, 5.7 along b and 4.5 along c). The plasmon is given for light polarised along b, where the crystal conducts best. That polarisation's ε₁ first rises through zero at 2.00 eV, but with an ε₂ of 14 that is too damped to count as a plasmon. The lowest zero that is sharp, or has little loss, is the plasmon at 17.46 eV.", "Up to 8 eV, the mean ε₂ of the transitions between bands has local peaks of 33 at 0.8 eV and 13 at 6.4 eV. For light polarised along b, the ε₂ of the transitions between bands is already over 1 at 0.3 eV, the lowest energy that is looked at, so no onset is given. A clear window, in which it stays under 1 just above the plasmon, is looked for only where the plasmon lies under 5 eV.", "At 633 nm, by axis, ε is −1.8 + 20i along a, −0.49 + 14i along b and 1.3 + 17i along c. Depending on the polarisation, it reflects 56% along a, 48% along b and 50% along c, a contrast of 7 points by the unrounded values.", "The absorption of a small sphere of it in water has no strong, clear peak between 0.5 and 5 eV, but rises to 50 μm² per μm³ by 5 eV. The sphere's plasmon needs ε₁ near −3.5 and a small ε₂.", "From 3.67 eV to 5.25 eV, ε₁ is negative for one polarisation and positive for another, and that is the widest of several such stretches. But to count as hyperbolic it has to be larger in size than ε₂ in both, and no such range is 0.05 eV wide. Within that stretch it comes nearest at 4.92 eV, where ε is 2.6 + 7.6i along a, 1.9 + 8.9i along b and −1.1 + 7.9i along c.", "The remaining notes are on the crystal's structure and ground state.", "The crystal lies 44 meV per atom above another structure of this formula, one from the Materials Project in space group P4/mmm."]}, "run_times": {"this_property": ["r²SCAN single point with independent-particle optics (8 atoms, 864 k-points, 432-point k-mesh for the optics, 100 bands, k·p interpolation between the k-points, spin-polarised): 51 s on 16 vCPUs (AMD EPYC)."]}}